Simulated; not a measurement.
{"formula": "MoSi2", "space_group": "I4/mmm", "property": "relaxed structure and ground state", "method": {"name": "r²SCAN-L", "program": "VASP 6.6.1", "in_general": "The crystal is relaxed with density functional theory in VASP, a plane-wave PAW code, using r²SCAN-L, a meta-GGA functional that takes the density's Laplacian in place of the orbitals' kinetic energy, with spin. DFT starts from a learned potential's guess (PET-MAD or PET-OMat) where that lies near the starting structure, and from the starting structure too where the guess goes far. A few collinear magnetic orders are tried wherever a moment survives, and the relaxation keeps the starting symmetry unless such an order lowers it. All this is at 0 K, for perfectly ordered crystals, without zero-point energy, spin–orbit coupling, a Hubbard U or long-range dispersion forces. VASP gives the energies, forces and stresses, and our own optimiser moves the atoms and the cell, with the stress corrected for the finite cutoff. With moments it converges badly in VASP at these settings. In our tests on 16 small magnets a tenth of its runs failed, and only four crystals had a result after four or more hours on 16 CPUs. Four elements that it doesn't take here converged in it to energies that seem too low by over 0.1 eV per atom, and a compound could do the same.", "caveats": ["In our tests this functional took one or more elements, which it isn't run on, to energies that seem too low by over 0.1 eV per atom. A compound could do the same."]}, "values": {"volume_Å3_per_atom": 13.45, "density_g_per_cm3": 6.26, "formation_energy_eV_per_atom": -0.351, "band_gap_eV": 0.0, "magnetic_order": "none"}, "structure": {"cell": {"a": 3.211, "c": 7.829}, "sites": [["Mo", "2a", 0, 0, 0], ["Si", "4e", 0, 0, 0.3353]], "relaxed_in": "r²SCAN-L", "starting_structure": "a measured one from the Crystallography Open Database", "before_relaxation": {"space_group": "I4/mmm", "cell": {"a": 3.2, "c": 7.861}, "sites": [["Mo", "2a", 0, 0, 0], ["Si", "4e", 0, 0, 0.333]]}}, "measured": ["Measured at an unlisted temperature: a = 3.200 Å and c = 7.861 Å (Zeitschrift für Physikalische Chemie (Leipzig) 128, 39, 1927; COD 1010282). Cells that old were often given in kX units, and so may be 0.2% too short. The relaxed volume is 0.3% larger. In the measured cell, the relaxed fractional coordinates put every atom within 0.02 Å of its measured place."], "notes_on_the_results": {"notes": ["Relaxed MoSi₂: space group I4/mmm, 3 atoms in the primitive cell, 13.45 Å³ per atom, 6.26 g/cm³", "Neighbours: Mo has 10 Si (8 at 2.61 and 2 at 2.63 Å) and 4 Mo at 3.21 Å. Si has 5 Si (1 at 2.58 and 4 at 2.63 Å) and 5 Mo (4 at 2.61 and 1 at 2.63 Å).", "Formation energy: −0.351 eV per atom, from bcc Mo (space group Im-3m) and Si (space group Fd-3m).", "Magnetism: no moments. No lower state came from starting with parallel spins.", "Band gap (r²SCAN-L): none, so it is a metal. Its electrons could fill whole bands, but these overlap the next by at least 0.98 eV. The density of states at the Fermi level, averaged over about 0.1 eV, is 0.08 per eV per atom."]}, "run_times": {"this_calculation": ["VASP, r²SCAN-L single point, 3 runs (3 atoms, light settings): from 22 s (576 k-points) to 46 s (128 k-points, spin-polarised) on 4 vCPUs (AMD EPYC), summing to 1.8 min.", "The learned potential PET-OMat, finite-difference Hessian to precondition DFT's relaxation, 2 runs (3 atoms): 10 to 12 s each on 4 vCPUs.", "VASP, r²SCAN-L relaxation (3 atoms, 512 k-points, 3 steps): 87 s on 4 vCPUs (AMD EPYC).", "VASP, r²SCAN-L relaxation (3 atoms, 3,087 k-points, 3 steps): 74 s on 16 vCPUs (AMD EPYC).", "VASP, r²SCAN-L single point with band energies (3 atoms, 1,125 k-points, bands at 284 k-points): 2.0 min on 4 vCPUs (AMD EPYC).", "Together these used 42 vCPU-minutes."]}}